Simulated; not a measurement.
{"formula": "TaCu", "space_group": "Pmmn", "property": "relaxed structure and formation energy", "method": {"name": "r²SCAN", "program": "dft", "known_error": "On alloys and other crystals with few anions or none in our tests, it missed measured formation enthalpies by 0.05 eV per atom and volumes by 1.5% on average. Its competing phases and elements may have used any of our builds. Put on one zero, their energies agreed within 0.13 meV per atom in nine of ten, but about one magnetic run in fifty ended in another state."}, "notes": ["A learned potential took the relaxation's first steps, and DFT finished it. No distortion of lower symmetry was looked for, except any that an order of spins or orbitals brings, so the crystal may be unstable against one.", "The values with spin–orbit coupling rest on a further run, with no atom moved. All the others leave it out.", "The hull is built from a list of measured and predicted phases of these elements, in the same method. Most of those were relaxed by a learned potential and then loosely by DFT, which in a few left the potential's cell as it was.", "In our tests the cohesive energies of 22 transition metals missed by 0.4 eV per atom on average, and a compound carries its elements' errors in proportion.", "The states at the Fermi level are averaged over about 0.1 eV.", "The formation energy is relative to bcc Ta and fcc Cu."], "values": {"formation_energy_eV_per_atom": 0.089, "energy_above_hull_meV_per_atom": 94, "cohesive_energy_eV_per_atom": 5.84, "band_gap_eV": 0.0, "states_at_fermi_level_per_eV_per_atom": 0.43, "unenhanced_sommerfeld_coefficient_mJ_per_K2_per_mol_of_atoms": 1.02, "density_g_per_cm3": 13.53, "volume_Å3_per_atom": 15.0, "magnetic_order": "none", "formation_energy_with_spin_orbit_eV_per_atom": 0.086, "band_gap_with_spin_orbit_eV": 0.0, "states_at_fermi_level_with_spin_orbit_per_eV_per_atom": 0.45, "dimensions_of_bonding": 3, "is_polar": false, "nearest_neighbours_Å": {"Cu–Cu": 2.61, "Ta–Cu": 2.66}, "neighbours": {"Ta": "6 Cu (1 at 2.66, 4 at 2.72 and 1 at 3.07 Å) and 8 Ta (4 at 2.83, 2 at 2.95 and 2 at 3.55 Å)", "Cu": "6 Cu (4 at 2.61 and 2 at 2.95 Å) and 6 Ta (1 at 2.66, 4 at 2.72 and 1 at 3.07 Å) [cuboctahedron]"}, "lowest_mixture_of_other_formulas": [{"formula": "Ta", "space_group": "P-42_1m", "share_of_atoms": 0.5, "formation_energy_eV_per_atom": -0.01, "lies_below_the_elements_reference": true, "structure_is_from": "the Materials Project"}, {"formula": "Cu", "share_of_atoms": 0.5}], "energy_above_that_mixture_meV_per_atom": 94}, "structure": {"origin_choice": 2, "cell": {"a": 2.949, "b": 3.548, "c": 5.734}, "sites": [["Ta", "2a", 0.25, 0.25, 0.1426], ["Cu", "2a", 0.25, 0.25, 0.6073]], "relaxed_in": "r²SCAN", "before_relaxation": {"source": "a calculated one from the Alexandria database", "space_group": "Pmmn", "origin_choice": 2, "cell": {"a": 2.974, "b": 3.569, "c": 5.797}, "sites": [["Ta", "2a", 0.25, 0.25, 0.1417], ["Cu", "2a", 0.25, 0.25, 0.6076]]}}, "notes_on_the_results": {"notes": ["Another structure of this formula, one from Alexandria in space group P4/nmm, lies 31 meV per atom below the crystal. That structure has a formation energy of 0.057 eV per atom and 14.9 Å³ per atom, and is listed with 4 atoms in its primitive cell. On its own mesh of k-points, that structure's gap is zero in r²SCAN.", "No lower state came from starting with parallel spins."]}, "run_times": {"relaxation_and_ground_state": ["The learned potential PET-MAD, first guess at the structure, which DFT may not use (4 atoms): 11 s on 4 vCPUs (AMD EPYC).", "r²SCAN single point, 4 runs (4 atoms): from 9 s (540 k-points, light settings) to 17 s (540 k-points, spin-polarised, light settings) on 4 vCPUs (Intel Xeon), summing to 52 s.", "r²SCAN relaxation (4 atoms, 630 k-points, 6 steps): 26 s on 4 vCPUs (Intel Xeon).", "r²SCAN relaxation (4 atoms, 3,328 k-points, 6 steps): 20 s on 16 vCPUs (Intel Xeon).", "r²SCAN single point with band energies (4 atoms, 720 k-points, bands at 559 k-points): 28 s on 4 vCPUs (Intel Xeon).", "r²SCAN single point with density of states (4 atoms, 2,744 k-points): 38 s on 4 vCPUs (Intel Xeon).", "r²SCAN+SOC single point with density of states (4 atoms, 2,744 k-points): 37 s on 16 vCPUs (Intel Xeon).", "Together these used 26 vCPU-minutes."]}}